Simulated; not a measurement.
{"formula": "BaAg2ZnF8", "space_group": "P-1", "property": "effective masses", "method": {"name": "r²SCAN without spin–orbit coupling or phonons, as the bare bands' conductivity masses, averaged over each edge's carriers at 300 K", "program": "The DFT code and BoltzTraP2 26.3.1", "known_error": "We have no test on magnets or on bands as narrow as its electrons' and holes', whose masses depend strongly on the functional, and whose real carriers often hop as small polarons."}, "notes": ["A carrier's mass is the harmonic mean over directions.", "The distance to the next band is the least at one k-point, among the states within 0.1 eV of the edge.", "The moments are held in their order, which a real crystal may have lost at 300 K. Another order, even of nearly the same energy, can halve or double a heavy mass.", "Values are capped at 50 mₑ. A heavier mass is only rough, and the interpolation's noise can make it far too light.", "The remaining notes are on the crystal's structure and ground state.", "r²SCAN can choose the wrong magnetic order, or give one to a crystal that really has none."], "caution": "Some of these results are doubtful; see the notes after them.", "values": {"electron_mass_mₑ": 16, "electron_masses_by_direction_mₑ": {"at 20° from the normal to the ac plane": 9.1, "at 16° from [11−1]": 18, "at 22° from [101]": "over 50"}, "electron_density_of_states_mass_mₑ": 11, "effective_density_of_conduction_states_at_300_K_per_cm3": 8.6e+20, "distance_to_the_next_conduction_band_of_its_spin_eV": 0.01, "hole_mass_mₑ": 7.1, "hole_masses_by_direction_mₑ": {"at 3° from [1−10]": 3.3, "at 11° from [110]": 11, "at 3° from the normal to the ab plane": 40}, "hole_density_of_states_mass_mₑ": 7.2, "effective_density_of_valence_states_at_300_K_per_cm3": 4.8e+20, "distance_to_the_next_valence_band_of_its_spin_eV": 0.11}, "structure": {"cell": {"a": 4.574, "b": 5.212, "c": 7.721, "alpha": 84.26, "beta": 91.31, "gamma": 87.13}, "sites": [["Ag", "2i", 0.4709, 0.4885, 0.2841], ["Ba", "1a", 0, 0, 0], ["Zn", "1b", 0, 0, 0.5], ["F", "2i", 0.1296, 0.7657, 0.3152], ["F", "2i", 0.1587, 0.7692, 0.7221], ["F", "2i", 0.3369, 0.2309, 0.4859], ["F", "2i", 0.4532, 0.2685, 0.9402]], "relaxed_in": "r²SCAN", "starting_structure": "a calculated one from the Alexandria database"}, "ground_state": {"method": "r²SCAN", "program": "dft", "energy_above_hull_meV_per_atom": 62, "magnetic_order": "antiferromagnetic"}, "notes_on_the_results": {"notes": ["Electrons: 9.13 mₑ at 20° from the normal to the ac plane, 17.9 at 16° from [11−1] and 53 at 22° from [101], with a harmonic mean of 16.3. Their density-of-states mass, with all bands and valleys, is 10.5 mₑ. At the edge's own wavevector, the next band of its spin lies 0.18 eV higher. Among the states within 0.1 eV of the edge, that vertical distance falls to about 0.01 eV.", "The gap of these bands, 1.08 eV, is well under HSE06's, 2.84, so their edges may be other states than the real ones, or have other shapes.", "The magnetic cell is twice as large as the crystal's primitive cell. That folds the bands, so the next band can be the same one, brought from another wavevector.", "The remaining notes are on the crystal's structure and ground state.", "Without a U, the gap in r²SCAN of a compound with moments on an open d shell can be several times too narrow."]}, "run_times": {"this_property": ["r²SCAN single point with band energies, 4 runs (24 atoms, 112 k-points, spin-polarised): from 44 s (bands at 82 k-points) to 78 s (bands at 320 k-points) on 16 vCPUs, summing to 4.2 min.", "BoltzTraP2, band interpolation and Boltzmann transport (24 atoms, 8 bands, 351 irreducible k-points): 4 s on 4 vCPUs (Intel Xeon).", "Together these used 68 vCPU-minutes."]}}